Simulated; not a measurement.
{"formula": "Lu3Al5O12", "space_group": "Ia-3d", "property": "point defect", "of": {"defect": "interstitial H"}, "method": {"name": "HSE06 supercell at one k-point, with the atoms held where r²SCAN left them after a search in PBEsol, and corrected for its size", "program": "VASP 6.6.1, with our DFT code for the band gap and the permittivities, and pydefect 0.10.1 for the correction", "known_error": "Hydrogen's levels were 0.09 eV from measured ones on average in eight semiconductors, though in wide gaps it came out deep where a shallow state is also seen."}, "notes": ["Charges from +1 to −1 were calculated, in a supercell of 80 atoms whose images lie 10.3 Å apart. There, at one mean-value k-point, away from Γ, VASP relaxed eleven defect structures with PBEsol, and then, with r²SCAN, the best at each charge that the defect held. A relaxation stops, often at its first step in the second functional, once it is predicted to gain under 4 meV more in the first or 8 meV in the second, and that gain is counted. One that runs out of steps may have up to 50 meV left. The size correction (after Kumagai and Oba) uses a static permittivity of 11.7.", "Only its likeliest places were calculated, so a lower one may have been missed. Only the nearest neighbours are listed, so longer bonds may be left out.", "The remaining notes are on the crystal's structure and ground state.", "The gap in r²SCAN is typically 20 to 30% too narrow, by our tests."], "caution": "Some of these results are doubtful; see the notes after them.", "structure": {"cell": {"a": 11.898}, "sites": [["Lu", "24c", 0.125, 0, 0.25], ["Al", "16a", 0, 0, 0], ["Al", "24d", 0.375, 0, 0.25], ["O", "96h", 0.0298, 0.0522, 0.6495]], "relaxed_in": "r²SCAN", "starting_structure": "a calculated one from the Materials Project"}, "values": {"host_band_gap_eV": 6.64, "stable_charges": [1, -1], "transition_levels": [{"charges": "+1/-1", "above_valence_band_eV": 4.43, "below_conduction_band_eV": 2.2}]}, "ground_state": {"method": "r²SCAN", "program": "our DFT code", "energy_above_hull_meV_per_atom": 0, "magnetic_order": "none"}, "notes_on_the_results": {"notes": ["VASP then ran HSE06 on three of the defect's structures and on the perfect cell, with the atoms held. Those are the states that were stable in r²SCAN or might become so, and the hybrid hasn't tested any other charge. The valence-band top is the perfect cell's highest level, moved by r²SCAN's step from its k-point to the true top, and the gap of 6.6 eV is HSE06's by our DFT code.", "As the Fermi level rises through the gap, the defect's charge goes from +1 to −1. (+1/−1) lies 4.43 eV above the valence-band top and 2.20 eV below the conduction-band bottom. It takes more than one electron at once (negative U), and there the charge 0 lies 1.47 eV higher.", "Counting from the valence-band top, the study from r²SCAN's energies, in the same gap, has (+1/−1) at 4.39 eV.", "At a charge of +1, it has 1 O at 1.07 Å. At a charge of −1, it has 3 Lu at 1.96 Å and 6 O at 2.17 Å.", "HSE06 often makes so wide a gap too narrow, by a few tenths of an eV or, in the widest, by over 2 eV, so levels may lie further from one edge or both than is given, and one just inside the true gap may be missed."]}, "run_times": {"this_property": ["Our DFT code, r²SCAN single point (80 atoms, 3×3×3 k-mesh): 28 s on 4 vCPUs (Intel Xeon 6975P-C).", "Our DFT code, HSE06 single point (80 atoms, 2×2×2 k-mesh): 4.0 min on 16 vCPUs (Intel Xeon).", "Our DFT code, r²SCAN single point with band energies (80 atoms, 3×3×3 k-mesh, bands at 4 k-points): 29 s on 4 vCPUs (AMD EPYC).", "Our DFT code, r²SCAN DFPT Γ-point phonons, permittivity and Born charges with their ground state (80 atoms, 3×3×3 k-mesh, further k-points of its own for the field's response): 3.8 min on 16 vCPUs (AMD EPYC).", "pydefect, finite-size charge corrections, 13 runs: 2 to 4 s each on 4 vCPUs, summing to 36 s.", "Its runs, timed or not, include those on the perfect crystal, and the semilocal search for the defect's structures."]}}